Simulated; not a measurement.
{"title": "A matched pair for the selective deposition of SiO₂: SiH₂(NEt₂)₂, with BuSH as the inhibitor, on Mo(110) and on SiO₂", "precursor": "SiH₂(NEt₂)₂ [bis(diethylamino)silane]", "inhibitor": "BuSH [butanethiol]", "co-reactant": "H₂O [water]", "series": ["Selective deposition: SiH₂(NEt₂)₂ [bis(diethylamino)silane], after BuSH [butanethiol], on two surfaces. The first is each member in turn, and the second is amorphous SiO₂ with 4.1 OH per nm²", "Selective deposition: each precursor, after BuSH [butanethiol], on two surfaces. The first is bare Mo(110), and the second is amorphous SiO₂ with 4.1 OH per nm²"], "method": "Plane-wave PAW DFT, on periodic slabs. Learned potentials quenched any glass and proposed the poses and paths, and r²SCAN+rVV10 refined the lowest, so it gives the structures, bond lengths and charges. The other functionals' energies are single points on those structures, with hybrids only where the slab has a gap. A lower pose or path may exist, and only a few sorts of first reaction were searched. On a layer those were up to three sorts at what is left of the surface, and one attack on the inhibitor.", "known_errors": "Such calculations failed our test of whether they predict a measured selectivity. A kinetic rule, which we fixed beforehand, turned their energies into a call of growth on one surface, on the other, or with no selectivity. It was right for 22 of 50 published cases (44%), where always saying “no selectivity” is right for 25. Of the 25 selective cases it got 6 and had 3 backwards, and it called 9 of the other 25 selective. Where all the functionals agreed it was right for 19 of 38. On 24 further cases it got 11, as does that same guess. This tests the slabs, the energies and that rule together, and says nothing of any one energy's accuracy. The simpler comparisons of rates that are given here weren't tested themselves, and neither they nor the methods' agreement should be read as a forecast of whether or where a film grows. Each surface is one small, ideal patch, which is taken to stay as it is. A rate is that of the most reactive site that was found, however scarce, so a face with few such sites can seem as reactive as one with many. Steps, grain boundaries, dirt, later reactions, the precursor's decomposition in the gas and the growth of nuclei are left out, so a ratio of first steps' rates isn't a film's selectivity. This method's transition states missed our check against measurements: r²SCAN+rVV10 put 18 of 19, mostly of small molecules on silicon and metals, lower against the gas than experiments do, and was off by 0.38 eV on average (76% of their mean size, or 3.7 decades in a rate at 250 °C), and rev-vdW-DF2 by 0.30 eV (59%). A second check judged r²SCAN+rVV10's mean errors by pass marks that we fixed beforehand. Its measurements are mostly of small molecules, and its desorptions mostly of weakly bound ones, near 200 K. The 55 free-energy barriers to desorption from metals were 22% off, mostly too high, which passes, but is no better than guessing one value for all (rev-vdW-DF2 was 30% off, mostly too low, and misses). Without Au and Ag r²SCAN+rVV10's error is 32%, which would miss. The 31 on bare oxides and graphite were 18% off, which passes (rev-vdW-DF2 was 29% off, and misses). The 20 prefactors of desorption were 1.5 decades off, mostly too high, which only just passes, but is no better than guessing one value for all. The 16 free-energy barriers to a first reaction on metals were 26% off, mostly too low, which misses (rev-vdW-DF2 was 26% off, mostly too low, and misses). The 14 free-energy barriers to a layer's decomposition on metals were 51% off, mostly too high, which misses, and is no better than guessing one value for all (rev-vdW-DF2 was 50% off, and misses). The worst was four times too high, in a perfect layer that left its fragments no free site, and 3 more layers gave no value. The 10 chances that a precursor reacts at a collision were 4.2 decades off, too high in 8, which misses, and is no better than guessing one value for all (rev-vdW-DF2 was 4.0 decades off, too high in 8, and misses). About half of those references are our estimates from the dose that saturates a face, whereas the calculation is for its best site. The 12 chances that H₂ or CH₄ reacts at a collision with a metal were 1.6 decades off, too high in 12, which passes (rev-vdW-DF2 was 1.0 decades off, too high in 10, and passes). The 43 full layers' densities were 27% off, which misses. On metals the outcome was right for 42 of 43 molecules that react on heating, and 18 of 27 that leave whole, which misses. Another 5 of its slowest cases hadn't ended. No rate was checked for a precursor of Mo, Ru or Hf, on a native oxide, or for any precursor on a layer. The SiO₂ slab isn't in its lowest form. The values here count from the slab as it was prepared, unless they say otherwise.", "definitions": "Energies are electronic ones, in eV, with no zero-point term. A binding energy, a top and a reaction energy count from the surface and the molecule apart, and are negative where they lie lower. A reaction's top is its highest saddle, or what stands in for one, and its products may lie higher still. Its barrier is that top above the whole molecule's bound state, as it's given. No barrier was searched between that state and the gas or a path's start, so the desorption barrier is taken as the binding's size. A reaction's values are those of the site where its path was followed, and its product may lie lower at another. A table of the fastest reaction's rates takes each method's own fastest at each temperature. But on a layer each reaction's way in from the gas was followed too, and gives the top where it's the harder step. A layer's loss counts from the intact layer, with any co-reactant apart. It's that of one of the better-held molecules, so a weaker one may go sooner, and the last ones later. A method that has no value for it is given r²SCAN+rVV10's in the fates. Those and the uptakes are a freshly dosed layer's, before any co-reactant. A star marks what is bound to the surface, and ·H a molecule or ligand that has taken up a hydrogen.", "rates": {"about": "Rates are by transition-state theory, from each named method's energies on r²SCAN+rVV10's structures, with a value for each temperature. The spread is the range of the methods' logarithms. rev-vdW-DF2 and optB88-vdW are close kin, so their agreement shows little. Gases are ideal, with their translation, rigid rotation, symmetry number and spin. Calculated vibrations are r²SCAN+rVV10's harmonic ones, of the whole molecule and of the surface's light atoms that it engages. A small imaginary one counts as real, and any under 50 cm⁻¹ is raised to that. Estimated vibrations come from a rule of ours, which turns a gas's rigid motions into soft vibrations and is fitted to calculated ones, so their prefactors are only typical ones. On 919 calculated states, most of them outside that fit, it misses the free energy's thermal part by 12% on average (about 13-fold in a rate at 280 °C), and by far more with bulky ligands, so it's shifted to match a like calculated state where there is one. For a bulky precursor that is bonded or reacting on an insulator's layer, that shift instead comes from fits of ours to how tightly its structure is held, made on about 4,000 calculated states. With each face left out in turn, they miss those states' thermal part by 5% on average (about threefold in a rate at 250 °C). They're less sure in the most crowded states, and at a top that is no saddle. On a conductor's layer the same fits are used, and are less sure, since they were made on insulators. They're corrected there by half of their mean miss on the clean face, for that precursor or else for others. Every site is taken to cover 0.2 nm², to match the calculated one, to ignore its neighbours and to trap each molecule that strikes it while it's empty. Desorption follows from that by detailed balance. “At once” marks a constant over kT/h, about 10¹³ s⁻¹, where this theory fails and no spread is given. A reaction's rate is how fast an unreacted site is converted for good, if that were its only reaction. A product can fall back until its by-product leaves, or until a further step uses it up, which is assumed to take a second. Only the time that a site spends unreacted is counted, so a rate can exceed that step's. A reaction with no barrier, whose product lies below the bound molecule, is taken straight from the gas, with no wait as that molecule, so its rate is an upper limit. A layer's group that leaves as a molecule counts as lost only once it's in the gas. An H atom that splits off an arriving molecule on a metal is assumed not to return. The rate includes the wait for a molecule, so it can't exceed the collisions, and methods that all reach that limit may still differ on the barrier. Tunnelling, other conformers and a weakly bound molecule's free gliding are left out, so the spread isn't the whole error. These are single steps on an ideal face, and not rates of growth.", "celsius": [150, 250, 350], "pressures_Pa": {"precursor": 10, "inhibitor": 100, "co-reactant": 100}}, "surfaces": {"Mo(110)": {"is": "bare Mo(110)", "work_function_eV": {"r²SCAN+rVV10": 4.74}}, "SiO₂": {"is": "amorphous SiO₂ with 4.1 OH per nm²", "note": "This is one patch of 1.5 nm² of one glass, whose sites differ from each other and from other patches'. It has strained small rings, and hollows about 5 Å deep.", "its_form_here": "These are the values of another form of the surface, 0.02 eV below the prepared one in r²SCAN+rVV10, to which it relaxed once a molecule was taken off.", "slab's_band_edges_from_the_vacuum_eV": {"r²SCAN+rVV10": {"highest_filled": -7.94, "lowest_empty": -1.73}, "HSE06-D3(BJ)": {"highest_filled": -8.88, "lowest_empty": -1.54}}}}, "precursor_on_the_clean_surfaces": {"Mo(110)": {"cell": "1.12 nm², 64 atoms before the gas, 3×3 k-points and 510 eV", "doubts": ["Some of these results are doubtful; see the notes after them."], "whole_molecule": {"held_by": "3 bonds between its Si and the face's Mo, 2 bonds between its H and the face's Mo and 1 bond between its N and the face's Mo", "shortest_distances_Å": {"its Si to the face's Mo": 2.53, "its H to the face's Mo": 1.82, "its N to the face's Mo": 2.37}, "its_most_stretched_bond": "Si–H, by 13%", "bader_charge_of_the_bound_molecule_e": -0.65, "binding_energy_eV": {"r²SCAN+rVV10": -3.65, "rev-vdW-DF2": -3.24, "optB88-vdW": -3.2, "spread": "0.45 eV (12%)"}, "vibrations": "calculated", "desorption": {"log10_prefactor_per_second_at_250_C": 20.5, "log10_rate_constant_per_second": {"r²SCAN+rVV10": [-22.8, -14.5, -8.9], "rev-vdW-DF2": [-18.0, -10.6, -5.6], "optB88-vdW": [-17.4, -10.1, -5.2], "spread": [5.4, 4.4, 3.7]}}}, "fastest_reaction_by_r²SCAN+rVV10_at_250_C": {"equation": "SiH₂(NEt₂)₂ → SiH(NEt₂)₂* + H*", "doubts": ["Some of these results are doubtful; see the notes after them."], "sort": "scission of its Si–H bond", "bader_charge_of_the_gas's_atoms_at_its_end_e": -0.88, "reaction_energy_eV": {"r²SCAN+rVV10": -3.77, "rev-vdW-DF2": -3.36, "optB88-vdW": -3.28, "spread": "0.49 eV (13%)"}, "vibrations": "calculated", "notes_on_the_results": {"doubts": ["No barrier was found on the path to its product, so its rate is an upper limit.", "On its path the molecule comes near its periodic image, so the values include that contact."]}}, "other_reactions": [{"equation": "SiH₂(NEt₂)₂ → C₈H₂₁N₂Si* + H*, by C–H scission", "r²SCAN+rVV10": {"reaction_energy_eV": -4.19}}], "notes_on_the_results": {"doubts": ["The bound molecule comes within 2.4 Å of its periodic image, so its energy includes that contact."]}}, "SiO₂": {"cell": "1.45 nm², 101 atoms before the gas, 1×1 k-points and 540 eV", "whole_molecule": {"held_by": "1 hydrogen bond between its N and the face's H", "shortest_distances_Å": {"its N to the face's H": 1.64}, "its_most_stretched_bond": "Si–N, by 3%", "bader_charge_of_the_bound_molecule_e": 0.12, "binding_energy_eV": {"r²SCAN+rVV10": -1.17, "rev-vdW-DF2": -1.11, "optB88-vdW": -1.46, "HSE06-D3(BJ)": -1.25, "ωB97M-V": -1.16, "spread": "0.35 eV (30%)"}, "vibrations": "calculated", "desorption": {"log10_prefactor_per_second_at_250_C": 19.6, "log10_rate_constant_per_second": {"r²SCAN+rVV10": [6.8, 9.2, 10.9], "rev-vdW-DF2": [7.4, 9.7, 11.3], "optB88-vdW": [3.2, 6.4, 8.5], "HSE06-D3(BJ)": [5.7, 8.4, 10.2], "ωB97M-V": [6.8, 9.3, 10.9], "spread": [4.2, 3.3, 2.8]}}}, "fastest_reaction_by_r²SCAN+rVV10_at_250_C": {"equation": "O–H* + SiH₂(NEt₂)₂ → O–SiH₂(NEt₂)* + HNEt₂", "doubts": ["Some of these results are doubtful; see the notes after them."], "sort": "exchange of its NEt₂ with the face's O–H", "lengths_at_its_top_Å": {"O–H, parting": 1.36, "H–N, forming": 1.03, "Si–O, forming": 2.29}, "reaction_energy_with_the_by_product_in_the_gas_eV": {"r²SCAN+rVV10": -0.92, "rev-vdW-DF2": -0.85, "optB88-vdW": -0.97, "HSE06-D3(BJ)": -0.94, "ωB97M-V": -0.92, "spread": "0.12 eV (13%)"}, "the_same_with_the_product_settled_to_a_lower_form_which_the_rates_do_not_use_eV": {"r²SCAN+rVV10": -1.19, "rev-vdW-DF2": -1.11, "optB88-vdW": -1.37, "HSE06-D3(BJ)": -1.25, "ωB97M-V": -1.25, "spread": "0.26 eV (22%)"}, "desorption_barrier_of_the_by_product_eV": {"r²SCAN+rVV10": 0.46, "rev-vdW-DF2": 0.42, "optB88-vdW": 0.7, "HSE06-D3(BJ)": 0.55, "ωB97M-V": 0.56, "spread": "0.28 eV (61%)"}, "vibrations": "calculated", "log10_prefactor_per_second_at_250_C": 11.1, "notes_on_the_results": {"doubts": ["An approximate top stands in for its transition state, so its rate is rough.", "Its top is a saddle that a separate search of ours found, and wasn't converged again here."]}}, "other_reactions": [{"equation": "O–H* + SiH₂(NEt₂)₂ → O–SiH(NEt₂)₂* + H₂", "r²SCAN+rVV10": {"reaction_energy_with_the_by_product_in_the_gas_eV": -1.98}}]}}, "inhibitor_on_the_clean_surfaces": {"Mo(110)": {"cell": "1.12 nm², 64 atoms before the gas, 3×3 k-points and 510 eV", "whole_molecule": {"held_by": "2 bonds between its S and the face's Mo", "shortest_distances_Å": {"its S to the face's Mo": 2.42}, "bader_charge_of_the_bound_molecule_e": -0.24, "binding_energy_eV": {"r²SCAN+rVV10": -2.05, "rev-vdW-DF2": -1.85, "optB88-vdW": -1.84, "spread": "0.21 eV (10%)"}, "vibrations": "calculated", "desorption": {"log10_prefactor_per_second_at_250_C": 18.1, "log10_rate_constant_per_second": {"r²SCAN+rVV10": [-5.5, -0.9, 2.1], "rev-vdW-DF2": [-3.1, 1.0, 3.7], "optB88-vdW": [-2.9, 1.1, 3.8], "spread": [2.6, 2.0, 1.7]}}}, "fastest_reaction_by_r²SCAN+rVV10_at_250_C": {"equation": "BuSH → SBu* + H*, by S–H scission", "sort": "scission of its S–H bond", "lengths_at_its_top_Å": {"S–H, parting": 1.41}, "bader_charge_of_the_gas's_atoms_at_its_end_e": -1.1, "vibrations": "calculated", "log10_prefactor_per_second_at_250_C": 12.3}, "other_reactions": [{"equation": "BuSH → C₄H₉S* + H*"}, {"equation": "BuSH → C₄H₉S* + H*, by C–H scission"}]}, "SiO₂": {"cell": "1.45 nm², 101 atoms before the gas, 1×1 k-points and 540 eV", "whole_molecule": {"held_by": "2 hydrogen bonds between its S and the face's H", "shortest_distances_Å": {"its S to the face's H": 2.17}, "bader_charge_of_the_bound_molecule_e": 0.09, "binding_energy_eV": {"r²SCAN+rVV10": -0.94, "rev-vdW-DF2": -0.9, "optB88-vdW": -1.14, "HSE06-D3(BJ)": -1.03, "ωB97M-V": -0.94, "spread": "0.24 eV (26%)"}, "vibrations": "calculated", "desorption": {"log10_prefactor_per_second_at_250_C": 17.4, "log10_rate_constant_per_second": {"r²SCAN+rVV10": [7.6, 9.5, 10.8], "rev-vdW-DF2": [8.1, 9.9, 11.1], "optB88-vdW": [5.2, 7.5, 9.1], "HSE06-D3(BJ)": [6.5, 8.6, 10.0], "ωB97M-V": [7.6, 9.5, 10.8], "spread": [2.9, 2.4, 2.0]}}}, "fastest_reaction_by_r²SCAN+rVV10_at_250_C": {"equation": "OH* + BuSH → SBu* + H₂O", "sort": "condensation of its S–H with the face's O–H group", "lengths_at_its_top_Å": {"S–H, parting": 1.68, "Si–O, parting": 1.74, "H–O, forming": 1.16, "Si–S, forming": 2.47}, "desorption_barrier_of_the_by_product_eV": {"r²SCAN+rVV10": 0.2, "rev-vdW-DF2": 0.06, "optB88-vdW": 0.13, "HSE06-D3(BJ)": 0.06, "ωB97M-V": 0.17, "spread": "0.14 eV (70%)"}, "vibrations": "calculated", "log10_prefactor_per_second_at_250_C": 11.9}, "other_reactions": [{"equation": "BuSH → SBu* + H*, by S–H scission, opening one of the face's Si–O bonds", "notes_on_the_results": {"doubts": ["At 250 °C its product mostly falls back.", "A path with a saddle 0.12 eV lower was passed over, for its poorer product or its other stages."]}}]}}, "inhibitor_layers": {"Mo(110)": {"form": "a layer of C₄H₉S from BuSH, held by S–Mo bonds (BuSH → C₄H₉S* + ½ H₂)", "molecules_in_the_cell": 9, "molecules_per_nm2": 5.9, "height_Å": 7.8, "bonds_to_the_face": {"S–Mo": {"for_each_molecule": 3.0, "mean_Å": 2.52}}, "share_of_the_face_hidden_from_above": 1.0, "widest_opening_from_above_Å": 0.0, "widest_opening_with_one_missing_Å": 0.5, "energy_of_adding_the_first_eV": {"r²SCAN+rVV10": -3.02, "rev-vdW-DF2": -2.81, "optB88-vdW": -2.8, "spread": "0.22 eV (7%)"}, "loss_by_heat": {"equation": "C₄H₉S* → C₄H₉* + S*", "doubts": ["Some of these results are doubtful; see the notes after them."], "reaction_energy_eV": {"r²SCAN+rVV10": -0.21, "rev-vdW-DF2": -0.24, "optB88-vdW": -0.14, "spread": "0.10 eV (48%)"}, "vibrations": "calculated and estimated", "notes_on_the_results": {"doubts": ["By r²SCAN+rVV10 at 250 °C its product mostly falls back, so its rate of crossing is an upper limit on its decomposing by this path.", "In C₄H₉S* → C₄H₉* + S* nothing was followed to the gas. Its products were reached by no joined path, and may still lie far above their lowest places. So the molecule may decompose nearly as fast as it crosses that top.", "Its reaction energy is that of a lower form of the product, to which no way was calculated.", "The layer is crowded, in that its weakest molecule gains 0.7 eV less than a lone one in r²SCAN+rVV10. Any one molecule's loss can relieve that, so a fast loss may only thin the layer."]}}, "loss_by_H₂O": {"equation": "C₄H₉S* + H₂O → BuSH + OH*", "doubts": ["Some of these results are doubtful; see the notes after them."], "note": "In r²SCAN+rVV10 its top is crossed far faster than this, and the rate is set by the escape of what leaves.", "reaction_energy_with_the_by_product_adsorbed_eV": {"r²SCAN+rVV10": 0.27, "rev-vdW-DF2": 0.34, "optB88-vdW": 0.27, "spread": "0.07 eV (26%)"}, "reaction_energy_with_the_by_product_in_the_gas_eV": {"r²SCAN+rVV10": 1.65, "rev-vdW-DF2": 1.54, "optB88-vdW": 1.65, "spread": "0.11 eV (7%)"}, "vibrations": "calculated", "log10_rate_per_molecule_per_second": {"r²SCAN+rVV10": [-10.8, -7.2, -4.8], "rev-vdW-DF2": [-9.4, -6.1, -3.9], "optB88-vdW": [-10.8, -7.2, -4.8], "spread": [1.4, 1.1, 0.9]}, "notes_on_the_results": {"doubts": ["A stretch of its way has no located saddle, and a higher one may lie there.", "This is of H₂O's binding. No bound state of the whole molecule was found.", "The layer is crowded, in that its weakest molecule gains 0.7 eV less than a lone one in r²SCAN+rVV10. Any one molecule's loss can relieve that, so a fast loss may only thin the layer."]}}}, "SiO₂": {"form": "a layer of C₄H₉S from BuSH, held by S–Si bonds, in place of some of the face's OH (BuSH + OH* → C₄H₉S* + H₂O)", "molecules_in_the_cell": 5, "molecules_per_nm2": 3.4, "height_Å": 3.5, "bonds_to_the_face": {"S–Si": {"for_each_molecule": 1.0, "mean_Å": 2.11}}, "share_of_the_face_hidden_from_above": 0.94, "widest_opening_from_above_Å": 1.6, "widest_opening_with_one_missing_Å": 2.4, "face's_protons_left_in_the_cell": {"O–H": 1}, "energy_of_adding_the_first_eV": {"r²SCAN+rVV10": 0.24, "rev-vdW-DF2": 0.19, "optB88-vdW": 0.06, "HSE06-D3(BJ)": 0.06, "ωB97M-V": 0.2, "spread": "0.18 eV (75%)"}, "notes_on_the_results": {"doubts": ["By r²SCAN+rVV10 this form wouldn't be taken up in 100 s at 100 Pa and then stay for a second, between 100 and 300 °C, so the layer may not form.", "At 200 °C, with the inhibitor at 100 Pa and what it gives off at 0.1 Pa, this layer's free energy is about 1.7 eV a cell above that of the clean face, by r²SCAN+rVV10 and a lone molecule's thermal terms. So it would fill only with more of the inhibitor, or less of that gas."]}}}, "precursor_on_a_full_layer": {"Mo(110)": {"note": "These take the layer as given, though r²SCAN+rVV10 doesn't show it to stay at 150 or 250 or 350 °C.", "whole_molecule": {"held_by": "no bond or hydrogen bond, going by distances", "shortest_distances_Å": {"its H to an inhibitor's H": 2.22}, "height_of_its_Si_above_the_undisturbed_layer's_highest_heavy_atom_Å": 3.2, "bader_charge_of_the_bound_molecule_e": 0.01, "binding_energy_eV": {"r²SCAN+rVV10": -0.52, "rev-vdW-DF2": -0.46, "optB88-vdW": -0.72, "spread": "0.26 eV (50%)"}, "vibrations": "estimated", "desorption": {"log10_rate_constant_per_second": {"r²SCAN+rVV10": ["at once", "at once", "at once"], "rev-vdW-DF2": ["at once", "at once", "at once"], "optB88-vdW": [11.7, "at once", "at once"]}}}}, "SiO₂": "It wasn't calculated, since this layer isn't shown to stay at any of these temperatures, by any of the methods."}, "precursor_on_a_layer_with_one_molecule_missing": {"Mo(110)": {"note": "These take the layer as given, though r²SCAN+rVV10 doesn't show it to stay at 150 or 250 or 350 °C.", "whole_molecule": {"held_by": "no bond or hydrogen bond, going by distances", "shortest_distances_Å": {"its Si to an inhibitor's H": 2.88}, "height_of_its_Si_above_the_undisturbed_layer's_highest_heavy_atom_Å": 2.3, "bader_charge_of_the_bound_molecule_e": 0.02, "binding_energy_eV": {"r²SCAN+rVV10": -0.47, "rev-vdW-DF2": -0.5, "optB88-vdW": -0.77, "spread": "0.30 eV (64%)"}, "vibrations": "estimated", "desorption": {"log10_rate_constant_per_second": {"r²SCAN+rVV10": ["at once", "at once", "at once"], "rev-vdW-DF2": ["at once", "at once", "at once"], "optB88-vdW": [11.0, 12.6, "at once"]}}}, "fastest_reaction_by_r²SCAN+rVV10_at_250_C": {"equation": "SiH₂(NEt₂)₂ → C₈H₂₁N₂Si* + H*, by C–H scission", "doubts": ["Some of these results are doubtful; see the notes after them."], "sort": "scission of one of its C–H bonds", "lengths_at_its_top_Å": {"C–H, parting": 1.5}, "reaction_energy_eV": {"r²SCAN+rVV10": 0.08, "rev-vdW-DF2": 0.35, "optB88-vdW": 0.03, "spread": "0.32 eV"}, "vibrations": "estimated", "log10_prefactor_per_second_at_250_C": 9.5, "notes_on_the_results": {"doubts": ["By r²SCAN+rVV10 at 250 °C its H could return within a second, so its rate holds only if that H is carried off.", "Its saddle wasn't followed down to the reactants and the products."]}}}, "SiO₂": "It wasn't calculated, since this layer isn't shown to stay at any of these temperatures, by any of the methods."}, "comparison": {"about": "These are calculated steps on ideal slabs, and no forecast of whether or where a film grows, even where the methods agree. A rule that we built on such steps called 22 of 50 published cases of selective deposition rightly (44%), where always saying “no selectivity” gets 25. What follows comes from the same states as the rates above. The precursor's uptake is how often an empty site gains it for at least a second. Where the bound molecule stays that long, every collision is assumed to count, less any that a calculated saddle before that state turns back. Otherwise it's the collisions times the chance of its likeliest reaction that leaves its central atom there. It has a range where a product can fall back or carry that atom off, or where the whole molecule, if it ignored its neighbours, would fill most sites but leaves within a second, as the further step that uses that state up takes a second or no time. Where r²SCAN+rVV10 has a by-product leave within that second, its calculated exit is the further step, and gives no range. By our own criterion the inhibitor stays where a lone molecule takes the layer's form within 100 s at 100 Pa, and then can't return to the gas within a second. A form that loses an H to a metal, or an acidic one to a bare metallic nitride's N or a metal's adsorbed O (whose hop to the metal is assumed), stays instead unless it's over 0.2 eV uphill in free energy, with that H adsorbed or gone as H₂ at 0.1 Pa, and always where we lack the H's energy. The layer is then taken to be complete, unless heat removes one of its molecules, or takes one over the top of a scission on a metal (other than a β hydrogen's), within a second, which may only thin it, and the precursor then has no rate. Nor has it where a form that wouldn't last crosses such a top, or loses one of two fragments other than H, sooner than it returns to the gas. Otherwise, where no form stays the surface is taken to be clean, though a few molecules may still break there, and where only another form does, whose layer wasn't calculated, the precursor has no rate. A layer is full by our own cut-off on what a further molecule gains, and a missing molecule's site is as it was before the inhibitor came. Further bonds, cross-links and reactions of a molecule's leftover ligands are left out, and only a few sorts of loss were searched. A form that has given off a by-product is assumed not to return, though on a hydroxylated oxide it might, by taking a neighbouring OH's proton.", "the_inhibitor's_fate": {"Mo(110)": {"r²SCAN+rVV10": ["thins or decomposes", "thins or decomposes", "thins or decomposes"], "rev-vdW-DF2": ["thins or decomposes", "thins or decomposes", "thins or decomposes"], "optB88-vdW": ["thins or decomposes", "thins or decomposes", "thins or decomposes"]}, "SiO₂": {"r²SCAN+rVV10": ["reacts too slowly to stay", "reacts too slowly to stay", "reacts too slowly to stay"], "rev-vdW-DF2": ["reacts too slowly to stay", "reacts too slowly to stay", "reacts too slowly to stay"], "optB88-vdW": ["reacts too slowly to stay", "reacts too slowly to stay", "reacts too slowly to stay"], "HSE06-D3(BJ)": ["reacts too slowly to stay", "reacts too slowly to stay", "reacts too slowly to stay"], "ωB97M-V": ["reacts too slowly to stay", "reacts too slowly to stay", "reacts too slowly to stay"]}}, "log10_of_the_precursor's_uptake_on_Mo(110)_over_that_on_SiO₂": {"without the inhibitor": {"r²SCAN+rVV10": [0.0, 0.3, 1.4], "rev-vdW-DF2": [0.0, 0.7, 1.9], "optB88-vdW": [0.0, 0.0, 0.2], "spread": [0.0, 0.7, 1.7]}}, "at_250_C": {"without the inhibitor": "By r²SCAN+rVV10, on Mo(110) the precursor binds by 3.6 eV and stays, and is assumed to be taken up at every collision, which is an upper limit, as any barrier on its way in is left out. On SiO₂ the precursor is taken up by reacting (O–H* + SiH₂(NEt₂)₂ → O–SiH₂(NEt₂)* + HNEt₂), at very roughly 10^4 s⁻¹. On SiO₂ the top is approximate, so the rate is rough. On SiO₂ part of that reaction's way has no calculated top, so the rate may be too high. Its calculated uptake is within tenfold on the two by all 3 methods. It's over 1 s⁻¹ on both by all 3 methods."}}, "run_times": {"about": "Measured hours of all the calculations that this pair draws on, most of which other records share. A card is a GPU.", "programs": ["dft", "dft", "PET-MAD-S 1.6.0", "simple-dftd3 1.7"], "r²SCAN+rVV10": {"core_hours": 1509.0}, "rev-vdW-DF2": {"core_hours": 250.44}, "optB88-vdW": {"core_hours": 242.21}, "HSE06-D3(BJ)": {"core_hours": 2.54, "card_hours": 0.15}, "ωB97M-V": {"core_hours": 5.57, "card_hours": 0.26}, "searches, and other runs": {"core_hours": 698.68, "card_hours": 0.26}}}